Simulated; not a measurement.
{"fragment": "H", "formula": "H", "face": "Ti₅Si₃(0001)", "about": "Part of a network of reactions for the thermal atomic layer deposition of Ti5Si3 on itself. The slab was cut from the crystal at rev-vdW-DF2's lattice (a = 7.444, c = 5.105 Å), and is 7.7 Å thick, with its lowest 53% of atoms held and Si and Ti outermost. In rev-vdW-DF2 it had the lowest surface energy of 13 endings of 3 low-index faces that aren't polar, each in its smallest cell, at chemical potentials midway between those of the film's equilibria with its two neighbouring solids. It's a magnet in rev-vdW-DF2, with up to 0.3 μB on an atom, and the learned potentials that proposed its structures take no spin. In rev-vdW-DF2's tests of this slab with Cl, CO and an adatom, a finer k-mesh than the energies' moved an energy of adsorption by up to 0.005 eV (0.2%), and more held layers by 0.08 eV (3.8%), where the percentages are of those energies' mean size. The moments lie in the slab's held underside, and the calculated crystal has none. They vary by a few μB a cell with the method and the k-mesh, at little cost in energy. r²SCAN+rVV10 would make the clean slab a stronger magnet, and 10 meV an atom lower than without spin, but that state isn't used.", "method": "Plane-wave PAW DFT. rev-vdW-DF2 made the structures and vibrations, from starts that learned potentials proposed, and r²SCAN+rVV10, optB88-vdW and RPBE are single points on those structures. optB88-vdW is close kin to rev-vdW-DF2, so their agreement shows little, and RPBE has no dispersion, so it binds large fragments too weakly. A star marks what is adsorbed. Each fragment is alone in its cell on a clean face, where a film that grows is crowded and rough. Energies are electronic, with no zero-point energy unless they say so. The slab is Ti54Si36, with its lowest 48 atoms held, in a cell of 1.44 nm² by 22.5 Å, with a dipole correction. Its k-mesh is 2×2 shifted for structures and 3×3 shifted for energies, which are extrapolated from a Gaussian smearing of 0.2 eV. Each energy had a search for lower electronic states. rev-vdW-DF2's also tested for a magnet, and the other methods have spin only where it found one. Free molecules and solids were relaxed in rev-vdW-DF2 too, in cells and meshes of their own, and each method has one cutoff for them and the slab. Atoms count as bonded within 1.22 times the sum of their covalent radii plus 0.1 Å, and hollows of different stacking aren't told apart. Wavenumbers are with the slab held still, so by the reduced mass the stretch of a bond to one of its atoms is too low, by up to about half where that atom is much the lighter.", "search": "The learned potential PET-MAD relaxed 32 starts, which were made by docking it at random sites. Another learned potential relaxed 48 more starts. DFT relaxed 2 of the proposed structures.", "known_errors": ["Against 9 binding energies of H, O and small molecules on Ru, Rh and Ir, derived from measurements, the mean absolute error was 0.33 eV (29% of the mean size) in rev-vdW-DF2, 0.49 (43%) in r²SCAN+rVV10, 0.33 (29%) in optB88-vdW and 0.29 (25%) in RPBE. In rev-vdW-DF2, all of them were too strong. RPBE's error is mostly that of NH₃ and two alkanes, which it binds too weakly or not at all. In rev-vdW-DF2, 7 differences between them of over 0.2 eV (0.61 on average) were 25% off, and 100% had the right sign. So rev-vdW-DF2 missed our pass mark (0.2 eV and 25%, with differences under 50% off and 85% right in sign). Trends between faces are barely tested. No measured case had a halogen, a precursor or a large ligand, or was on Mo or a compound.", "A random 75 early fragments were searched again, about three times as hard and from another seed. In rev-vdW-DF2 that found a state over 0.1 eV lower (3% of a mean formation energy) in 6 of them, by at most 0.8 eV. The larger ones among them had had about 50 to 65 starts on PET-MAD, where later ones have 112."], "formation_energy_eV": {"reaction": "0.5 H2(g) → H*", "rev-vdW-DF2": -1.34, "r²SCAN+rVV10": -1.46, "optB88-vdW": -1.32, "RPBE": -1.17, "range": "0.29 eV, 22% of their mean size (0.14 eV without RPBE)", "signs": "agree"}, "in_rev-vdW-DF2": {"bonded": "H to 3 Ti", "bonds_to_the_slab_Å": {"H1–Ti(s)": [1.95, 1.95, 1.95]}, "bader_charge_e": "not given, as its basins were doubtful", "work_function_eV": {"clean": 4.54, "with_it": 4.52}, "d_band_centre_of_the_bonded_atoms_when_clean_eV": 0.95, "moment_of_the_cell_μB": {"clean": 2.07, "with_it": 3.77}, "largest_move_of_a_slab_atom_Å": 0.09, "wavenumbers_cm-1": "790 1123 1125", "poses_and_their_eV_above_it_on_the_structures_mesh": [["H to 3 Ti", 0.0], ["no bond to the slab", 0.69]], "structure_Å": "H1 0.00 0.00 0.58; Ti(s) 0.00 -1.79 -0.19; Ti(s) -1.55 0.89 -0.20; Ti(s) 1.55 0.89 -0.19"}, "doubts": ["Some of these results are doubtful; see the notes after them."], "notes_on_the_results": {"doubts": ["It has no spin in r²SCAN+rVV10, which would make the slab a stronger magnet. Its energy includes rev-vdW-DF2's change with spin less the clean slab's, of -0.03 eV.", "It had the program's warning on its electronic state: changed order, unconfirmed state."]}, "run_times": ["a search for a fragment's poses with the learned potential PET-MAD (91 atoms): 95 s on 16 vCPUs (AMD EPYC).", "relaxations with a learned potential, and not DFT (91 atoms): 4 s on one shared H100.", "rev-vdW-DF2 relaxation of a slab, 3 runs (90 to 91 atoms): 359 to 1,383 s each on 16 vCPUs (AMD EPYC, Intel Xeon).", "rev-vdW-DF2 single point on a slab, with a search for lower electronic states, 5 runs (90 to 91 atoms): 75 to 2,164 s each on 16 vCPUs (AMD EPYC, Intel Xeon).", "r²SCAN+rVV10 single point on a slab, with a search for lower electronic states, 2 runs (90 to 91 atoms): 187 to 220 s each on 16 vCPUs (AMD EPYC).", "optB88-vdW single point on a slab, with a search for lower electronic states, 2 runs (90 to 91 atoms): 1,183 to 1,603 s each on 16 vCPUs (Intel Xeon).", "RPBE single point on a slab, with a search for lower electronic states, 2 runs (90 to 91 atoms): 417 to 799 s each on 16 vCPUs (AMD EPYC, Intel Xeon).", "rev-vdW-DF2 force constants of an adsorbate by finite differences in the DFT code (91 atoms): 509 s on 16 vCPUs (Intel Xeon)."]}